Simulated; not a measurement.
{"formula": "Ba5CaTe6", "space_group": "C2/m", "property": "surface energy and band edges", "of": {"face": "(1 3 1)", "termination": "Te, with Ba5CaTe4 at 0.14 Å beneath it as cut"}, "method": {"name": "r²SCAN+rVV10 on a slab, with HSE06 for the band edges that are marked so", "program": "dft", "known_error": "In our tests on ten faces, ionisation energies were on average 0.4 eV off in HSE06 and 0.8 in r²SCAN, and up to 1.1 and 1.7 too low (MgO), and seven faces' affinities 0.3 and 0.4 eV off on average, and up to 0.9 and 1.2; the surface energy is untested."}, "notes": ["The cut breaks 7.0 Ba–Te (3.45 to 3.57 Å) and 1.4 Ca–Te (3.31 Å) bonds per nm², for the two new faces together.", "The slab is bare and stoichiometric. A learned potential (PET-OMat) chose its cut and starting positions, from which r²SCAN+rVV10 relaxed it, with its middle held. A reconstruction may have been missed.", "The remaining notes are on the crystal's structure and ground state.", "The gap in r²SCAN+rVV10 is typically 20 to 30% too narrow, by our tests.", "With spin–orbit coupling a gap in r²SCAN+rVV10 is usually too narrow, so it needn't be nearer the real one than the gap without."], "structure": {"cell": {"a": 8.469, "b": 14.666, "c": 8.464, "beta": 109.54}, "sites": [["Ba", "2a", 0, 0, 0], ["Ba", "4g", 0, 0.3306, 0], ["Ba", "4h", 0, 0.1658, 0.5], ["Ca", "2d", 0, 0.5, 0.5], ["Te", "4i", 0.2625, 0, 0.7427], ["Te", "8j", 0.2396, 0.3404, 0.7407]], "relaxed_in": "r²SCAN+rVV10", "starting_structure": "a calculated one from the Alexandria database", "slab": {"atoms": 60, "thickness_A": 17.3, "surface_cell": {"a": 10.93, "b": 13.83, "gamma": 71.6}}}, "values": {"surface_energy_J_per_m2": 0.38, "ionisation_energy_eV": 4.56, "electron_affinity_eV": 2.68, "ionisation_energy_hse06_eV": 4.75, "electron_affinity_hse06_eV": 2.48, "gap_at_face_eV": 1.88, "tensile_surface_stress_averaged_over_directions_N_per_m": 0.5, "outer_atoms_move_out_from_slab_middle_A": {"Te": -0.06}}, "ground_state": {"method": "r²SCAN+rVV10", "program": "dft", "energy_above_hull_meV_per_atom": 24, "magnetic_order": "none"}, "notes_on_the_results": {"notes": ["The values leave out spin–orbit coupling, which takes the crystal's gap from 1.88 to 1.62 eV, and can move both band edges."]}, "run_times": {"this_property": ["The learned potential PET-OMat, first guess at the structure, which DFT may not use (12 atoms): 8 s on 4 vCPUs (AMD EPYC).", "The learned potential PET-OMat, screening and relaxations of candidate slabs, 3 runs (at most 128 atoms): from 41 s (1 face) to 4.8 min (17 faces) on 16 vCPUs (AMD EPYC), summing to 6.3 min.", "r²SCAN+rVV10 relaxation in a fixed cell, 6 runs (4 k-points, cell with vacuum): from 28 s (24 atoms, 4 steps) to 99 s (60 atoms, 4 steps) on 16 vCPUs (Intel Xeon), summing to 6.2 min.", "r²SCAN+rVV10 single point, 8 runs: from 16 s (12 atoms, 42 k-points) to 69 s (36 atoms, 6 k-points, cell with vacuum) on 16 vCPUs, summing to 4.8 min.", "r²SCAN+rVV10 single point, 4 runs: from 48 s (12 atoms, 28 k-points) to 99 s (36 atoms, 2 k-points, cell with vacuum) on 4 vCPUs (Intel Xeon), summing to 4.5 min.", "r²SCAN+rVV10 single point with band energies, 3 runs (cell with vacuum): from 91 s (36 atoms, 9 k-points, bands at 20 k-points) to 4.1 min (60 atoms, 4 k-points, bands at 14 k-points) on 16 vCPUs (Intel Xeon), summing to 8.4 min.", "r²SCAN+rVV10 single point with band energies, 2 runs (12 atoms, bands at 1 k-point): 29 s (20 k-points) and 30 s (3×3×3 k-mesh) on 4 vCPUs (Intel Xeon).", "HSE06 single point with band energies (12 atoms, 3×3×3 k-mesh, bands at 4 k-points): 33 s on 16 vCPUs (Intel Xeon).", "HSE06 single point, 3 runs (cell with vacuum): from 72 s (36 atoms, 2 k-points) to 2.9 min (24 atoms, 4 k-points) on 16 vCPUs (Intel Xeon), summing to 6.2 min.", "Together these used 9.0 vCPU-hours.", "These runs were for 3 cuts of its faces together."]}}